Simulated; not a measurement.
{"formula": "TiV2O4", "space_group": "Fd-3m", "property": "shifts of the vibrations at Γ with pressure", "method": {"name": "harmonic modes at Γ, from force constants by displacements in r²SCAN+U, in cells with 2% less and more volume, with the shape and atoms relaxed, in the same magnetic order", "program": "The DFT code, with our own scripts for the modes and their slopes", "known_error": "We haven't tested a magnet's slopes against measurement, but in 14 insulators without moments, half of 62 measured slopes, all under 10 cm⁻¹ per GPa, were met within 0.4."}, "notes": ["A Grüneisen parameter is −d ln ν/d ln V, and a slope is that times the frequency over the bulk modulus, both at zero pressure and 0 K.", "Polar modes are taken at their transverse frequencies.", "The magnetic order lowers the symmetry, and so splits some lines. Their means are given.", "In our tests, two codes' Grüneisen parameters differed by up to 0.15 for lines above 170 cm⁻¹, and mostly by up to 0.4 for those from 90 to 150, and none under 90 was compared.", "The remaining notes are on the crystal's structure and ground state.", "In our tests on oxides, the gap in r²SCAN with a U missed measured ones by 0.5 eV on average, and was about as often too wide as too narrow.", "r²SCAN+U can choose the wrong magnetic order, or give one to a crystal that really has none."], "caution": "The crystal's structure or ground state is in some doubt; see the notes after the results.", "structure": {"origin_choice": 2, "cell": {"a": 8.521}, "sites": [["Ti", "8a", 0.125, 0.125, 0.125], ["V", "16d", 0.5, 0.5, 0.5], ["O", "32e", 0.2502, 0.2502, 0.2502]], "relaxed_in": "r²SCAN+U (U = 1.4 eV on Ti and 1 eV on V)", "starting_structure": "a calculated one from the Open Quantum Materials Database"}, "values": {"highest_mode_slope_cm-1_per_GPa": 4.0, "highest_mode_gruneisen_parameter": 1.03, "least_gruneisen_parameter_of_modes_from_50_cm-1": -0.63, "modes": [{"frequency_cm-1": 182, "symmetry": "T2u", "allowed_in": "neither Raman nor infrared", "gruneisen_parameter": -0.34, "slope_cm-1_per_GPa": -0.3, "kinetic_energy_and_motion": "V 75%, O 25%"}, {"frequency_cm-1": 197, "symmetry": "T1u", "allowed_in": "infrared", "gruneisen_parameter": -0.63, "slope_cm-1_per_GPa": -0.7, "kinetic_energy_and_motion": "V 56%, O 22%, Ti 22%"}, {"frequency_cm-1": 236, "symmetry": "T2g", "allowed_in": "Raman", "gruneisen_parameter": 1.15, "slope_cm-1_per_GPa": 1.5, "kinetic_energy_and_motion": "Ti 67%, O 33%; shifts TiO₄ groups"}, {"frequency_cm-1": 258, "symmetry": "Eu", "allowed_in": "neither Raman nor infrared", "gruneisen_parameter": 0.57, "slope_cm-1_per_GPa": 0.8, "kinetic_energy_and_motion": "V 93%"}, {"frequency_cm-1": 313, "symmetry": "A2u", "allowed_in": "neither Raman nor infrared", "gruneisen_parameter": 1.15, "slope_cm-1_per_GPa": 2.0, "kinetic_energy_and_motion": "V 99%"}, {"frequency_cm-1": 327, "symmetry": "T1g", "allowed_in": "neither Raman nor infrared", "gruneisen_parameter": 1.5, "slope_cm-1_per_GPa": 2.7, "kinetic_energy_and_motion": "O 100%; turns TiO₄ groups"}, {"frequency_cm-1": 356, "symmetry": "T1u", "allowed_in": "infrared", "gruneisen_parameter": 1.31, "slope_cm-1_per_GPa": 2.6, "kinetic_energy_and_motion": "V 66%, Ti 27%"}, {"frequency_cm-1": 358, "symmetry": "Eg", "allowed_in": "Raman", "gruneisen_parameter": 1.38, "slope_cm-1_per_GPa": 2.7, "kinetic_energy_and_motion": "O 100%; bends TiO₄ groups"}, {"frequency_cm-1": 381, "symmetry": "T2u", "allowed_in": "neither Raman nor infrared", "gruneisen_parameter": 1.92, "slope_cm-1_per_GPa": 4.0, "kinetic_energy_and_motion": "O 75%, V 25%; turns TiO₄ groups"}, {"frequency_cm-1": 397, "symmetry": "T1u", "allowed_in": "infrared", "gruneisen_parameter": 1.86, "slope_cm-1_per_GPa": 4.1, "kinetic_energy_and_motion": "O 70%, V 30%; stretches V–O"}, {"frequency_cm-1": 423, "symmetry": "Eu", "allowed_in": "neither Raman nor infrared", "gruneisen_parameter": 1.35, "slope_cm-1_per_GPa": 3.2, "kinetic_energy_and_motion": "O 93%; bends TiO₄ groups"}, {"frequency_cm-1": 448, "symmetry": "T2g", "allowed_in": "Raman", "gruneisen_parameter": 0.71, "slope_cm-1_per_GPa": 1.8, "kinetic_energy_and_motion": "O 96%; bends TiO₄ groups"}, {"frequency_cm-1": 624, "symmetry": "T1u", "allowed_in": "infrared", "gruneisen_parameter": 1.64, "slope_cm-1_per_GPa": 5.7, "kinetic_energy_and_motion": "O 71%, Ti 29%; stretches Ti–O antisymmetrically"}, {"frequency_cm-1": 655, "symmetry": "T2g", "allowed_in": "Raman", "gruneisen_parameter": 1.56, "slope_cm-1_per_GPa": 5.6, "kinetic_energy_and_motion": "O 71%, Ti 29%; stretches Ti–O antisymmetrically"}, {"frequency_cm-1": 677, "symmetry": "A2u", "allowed_in": "neither Raman nor infrared", "gruneisen_parameter": 1.14, "slope_cm-1_per_GPa": 4.3, "kinetic_energy_and_motion": "O 99%; stretches Ti–O symmetrically"}, {"frequency_cm-1": 696, "symmetry": "A1g", "allowed_in": "Raman", "gruneisen_parameter": 1.03, "slope_cm-1_per_GPa": 4.0, "kinetic_energy_and_motion": "O 100%; stretches Ti–O symmetrically"}], "bulk_modulus_GPa": 181}, "ground_state": {"method": "r²SCAN+U", "program": "dft", "energy_above_hull_meV_per_atom": 0, "magnetic_order": "antiferromagnetic"}, "notes_on_the_results": {"notes": ["A separate calculation of its harmonic spectrum, by frozen waves, found no imaginary mode at its own wavevectors.", "The remaining notes are on the crystal's structure and ground state.", "In its magnetic order, a distortion strains the crystal by up to 0.4% and shifts atoms by up to 0.03 Å, which is averaged out in the structure that is given."]}, "run_times": {"this_property": ["r²SCAN+U relaxation in a fixed cell, 5 runs (28 atoms, 108 k-points, spin-polarised): from 32 s (1 step) to 73 s (4 steps) on 16 vCPUs (AMD EPYC), summing to 4.1 min.", "r²SCAN+U finite-difference Γ-point phonons with their ground state, 3 runs (28 atoms, 72 k-points, spin-polarised): 17 min each on 16 vCPUs (AMD EPYC), summing to 51 min.", "Together these used 15 vCPU-hours."]}}